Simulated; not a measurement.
{"formula": "La3Y2TaN6", "space_group": "C2/m", "property": "Bader charges", "method": {"name": "r²SCAN, with Bader's analysis of the density", "program": "our DFT code", "known_error": "In our tests on over 100 crystals, our DFT code's and VASP's mean charges of an element differed by 0.01 e in the median, and by about 0.3 e at most, in perchlorates, where our DFT code's match a calculation with all the electrons."}, "notes": ["A Bader charge is not an oxidation state: in a salt it's usually smaller, and in an alloy it also counts how the atoms share the space.", "Our own script averages the atoms' charges, and gives any maximum of the density on a bond between two like atoms of a non-metal or metalloid to those atoms.", "Electrons between the atoms, as in an electride, count as an atom's unless the density has a maximum there.", "The values leave out spin–orbit coupling."], "values": {"mean_charges_e": {"La": 1.58, "Y": 1.92, "Ta": 2.45, "N": -1.84}, "mean_basin_volumes_Å3": {"La": 19.4, "Y": 13.2, "Ta": 11.0, "N": 14.6}}, "structure": {"cell": {"a": 6.005, "b": 10.398, "c": 6.184, "beta": 108.72}, "sites": [["La", "2a", 0, 0, 0], ["La", "4g", 0, 0.3326, 0], ["Y", "4h", 0, 0.1668, 0.5], ["Ta", "2d", 0, 0.5, 0.5], ["N", "4i", 0.2689, 0, 0.7171], ["N", "8j", 0.2213, 0.3491, 0.7102]], "relaxed_in": "r²SCAN", "starting_structure": "a calculated one from the Alexandria database"}, "ground_state": {"method": "r²SCAN", "program": "our DFT code", "energy_above_hull_meV_per_atom": 48, "magnetic_order": "none"}, "run_times": {"this_property": ["Our DFT code, r²SCAN single point with Bader charges (12 atoms, 8×8×8 k-mesh): 17 s on 16 vCPUs (AMD EPYC)."]}}